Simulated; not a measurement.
{"formula": "Co2NiGe", "space_group": "I4/mmm", "property": "magnetic ground state among collinear orders", "method": {"name": "r²SCAN", "program": "dft", "known_error": "On metals of V to Ni other than oxides and halides in our tests, it told rightly whether a magnet has a net moment or is an antiferromagnet in 82 of 96, made strong magnets' net moments 14% too large on average, and gave moments to 13 of 22 that have no magnetic order. Its competing phases and elements may have used any of our builds. Put on one zero, their energies agreed within 0.13 meV per atom in nine of ten, but about one magnetic run in fifty ended in another state."}, "notes": ["The moments are spins alone, and a site's is that within a sphere whose radius is about 0.4 of its atom's shortest bond.", "Moments that are too large can reverse the polarisation's sign, as they do in iron.", "r²SCAN puts the magnetic metals Cr, Fe and Co too low in energy beside many of their compounds, so one that has been made can seem unstable, most of all where that element is among its competing phases.", "In our tests r²SCAN made most magnetic metals' net moments too large, a few by over half. A weak moment can be several times too large, and even a large one may not be real."], "caution": "Some of these results are doubtful; see the notes after them.", "structure": {"cell": {"a": 3.523, "c": 7.315}, "sites": [["Co", "4d", 0, 0.5, 0.25], ["Ni", "2a", 0, 0, 0], ["Ge", "2b", 0, 0, 0.5]], "relaxed_in": "r²SCAN", "starting_structure": "a calculated one from the Alexandria database"}, "values": {"magnetic_order": "ferromagnetic", "kind_of_order_is_decided_in_this_method": false, "net_moment_μB_per_formula_unit": 3.57, "magnetisation_T": 0.92, "site_moments_μB": {"Co": 1.67, "Ni": 0.52, "Ge": -0.05}, "spin_polarisation_at_fermi_level_percent": -45, "list_of_orders": [{"order": "parallel spins", "energy_meV_per_magnetic_atom": 0}, {"order": "spins opposed in none of the Co–Co pairs at 2.49 Å and half at 3.67 Å", "energy_meV_per_magnetic_atom": 17.3}, {"order": "spins opposed in half of the Co–Co pairs at 2.49 Å and all at 3.67 Å", "energy_meV_per_magnetic_atom": 18.9}, {"order": "spins opposed in none of the Co–Co pairs at 2.49 Å and all at 3.67 Å", "energy_meV_per_magnetic_atom": 22}, {"order": "spins opposed in all of the Co–Co pairs at 2.49 Å and none at 3.67 Å", "energy_meV_per_magnetic_atom": 147}]}, "ground_state": {"method": "r²SCAN", "program": "dft", "energy_above_hull_meV_per_atom": 109}, "notes_on_the_results": {"notes": ["By their coarse meshes of k-points, the list's energies can be several meV off.", "The polarisation is averaged over about 0.1 eV, and is negative since it favours the minority spin.", "Another structure of this formula, one built by analogy with a form of Co₂FeGe, in space group Fm-3m, lies 14 meV per atom below the crystal.", "The magnetic order is undecided, since the lowest states are too close to rank with confidence. One of them has opposed spins and no net moment, and the values are for another.", "This is the lowest state found from 17 collinear starts. The list's distances and energies, per Co or Ni atom, are from rougher runs with fewer k-points, on the structure relaxed from parallel spins. With the two compared states relaxed and with the full k-points, the best other state (spins opposed in half of the pairs at 2.49 Å and all at 3.67 Å) lies 0.6 meV per Co or Ni atom higher. The list leaves out further states, from +32 up.", "The best other state, which lay at +18.9 meV per Co or Ni atom in the rougher runs, has relaxed into a structure that differs from the ground state's by a strain of up to 3.0%. A start with parallel spins that is relaxed from there reaches no clearly lower form."]}}